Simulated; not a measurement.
{"formula": "LaMg6In6", "space_group": "Immm", "property": "optical response and colour of a metal", "method": {"name": "r²SCAN", "program": "dft", "known_error": "In our tests on 21 metals, its reflectance near 633 nm missed the measured one by 4 percentage points in the median, but by 19 to 28 in copper, TiN and AuAl₂, and in an earlier test by 38 in VN."}, "notes": ["The spectrum is that of independent particles, without local fields or spin–orbit coupling. The free electrons' damping isn't calculated, but taken as 0.1 eV. The transitions between bands are smeared by 0.1 eV, and their lifetimes, which would smooth peaks and dips, are left out.", "A reflectance is a flat surface's at normal incidence, and the colour is that of its mirror reflection in daylight. They and ε are means over polarisations. The film is free-standing and has that mean ε, and the sunlight is AM1.5G. The sphere is far smaller than the wavelength, and a value for a range is a mean over photon energy.", "r²SCAN misplaces the f levels of La, so the transitions from or to them are unreliable.", "The lowest plasmon is taken as the first energy at which ε₁ rises through zero with an ε₂ under 2, or under 5 if that zero is sharp. The strongest peak of energy loss can lie far higher. Over 8 eV ε₁ often grazes zero, so the plasmon can be many eV wide, and another zero could have counted. Its energy hasn't been tested against measurement."], "values": {"unscreened_plasma_energy_of_free_electrons_eV": 4.5, "least_unscreened_plasma_energy_over_polarisations_eV": 3.94, "polarisation_of_plasmon_and_onset": "along c", "lowest_plasmon_eV": 11.41, "interband_onset_eV": null, "reflectance_percent": {"450 nm": 74, "550 nm": 72, "633 nm": 72, "650 nm": 72}, "permittivity_at_633_nm": {"ε1": -18, "ε2": 29}, "interband_ε2": {"0.5 eV": 129, "0.75 eV": 78, "1 eV": 52, "1.25 eV": 40, "1.5 eV": 41, "2 eV": 27, "3 eV": 12, "5 eV": 2.1}, "plasmonic_quality_−ε1/ε2_at_633_nm": 0.61, "colour_CIELAB": {"L*": 88, "a*": 0, "b*": -1, "C*": 2}, "sunlight_absorbed_by_an_opaque_piece_percent": 26, "daylight_through_a_10_nm_film_percent": 15, "width_of_hyperbolic_range_eV": 0.0, "absorption_of_a_small_sphere_in_water_um2_per_um3": {"400 to 700 nm": 9.4, "700 to 1350 nm": 2.9}, "mean_interband_ε2_from_800_to_2500_nm": 61}, "structure": {"cell": {"a": 6.159, "b": 9.792, "c": 10.396}, "sites": [["La", "2a", 0, 0, 0], ["Mg", "4h", 0, 0.2597, 0.5], ["Mg", "8k", 0.25, 0.25, 0.25], ["In", "4g", 0, 0.3497, 0], ["In", "4i", 0, 0, 0.3446], ["In", "4j", 0.5, 0, 0.1732]], "relaxed_in": "r²SCAN", "starting_structure": "a calculated one from the Alexandria database"}, "ground_state": {"method": "r²SCAN", "program": "dft", "energy_above_hull_meV_per_atom": 16, "magnetic_order": "none"}, "notes_on_the_results": {"notes": ["The free electrons' plasma energy is 4.50 eV (4.5 along a, 3.9 along b and 4.9 along c). The plasmon is given for light polarised along c, where the crystal conducts best. With the transitions between bands, the lowest plasmon lies at 11.41 eV, where that polarisation's ε₁ rises through zero and ε₂, with the free electrons' part, is 0.16.", "For light polarised along c, the ε₂ of the transitions between bands is already over 1 at 0.3 eV, the lowest energy that is looked at, so no onset is given. A clear window, in which it stays under 1 just above the plasmon, is looked for only where the plasmon lies under 5 eV.", "At 633 nm, depending on the polarisation, it reflects 74% along a, 69% along b and 74% along c, a contrast of 4 points by the unrounded values.", "The absorption of a small sphere of it in water has no strong, clear peak between 0.5 and 5 eV, but rises to 123 μm² per μm³ by 5 eV. The sphere's plasmon needs ε₁ near −3.5 and a small ε₂.", "From 1.20 eV to 1.50 eV, ε₁ is negative for one polarisation and positive for another. But to count as hyperbolic it has to be larger in size than ε₂ in both, and no such range is 0.05 eV wide. Within that stretch it comes nearest at 1.36 eV, where ε is −17 + 43i along a, 4.4 + 45i along b and −26 + 32i along c."]}, "run_times": {"this_property": ["r²SCAN single point with independent-particle optics (13 atoms, 180 k-points, 90-point k-mesh for the optics, 176 bands, k·p interpolation between the k-points): 2.8 min on 4 vCPUs (AMD EPYC)."]}}